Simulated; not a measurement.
{"formula": "Ca2Rh2Al", "space_group": "Immm", "property": "optical response and colour of a metal", "method": {"name": "r²SCAN", "program": "dft", "known_error": "In our tests on 21 metals, its reflectance near 633 nm missed the measured one by 4 percentage points in the median, but by 19 to 28 in copper, TiN and AuAl₂, and in an earlier test by 38 in VN."}, "notes": ["The spectrum is that of independent particles, without local fields or spin–orbit coupling. The free electrons' damping isn't calculated, but taken as 0.1 eV. The transitions between bands are smeared by 0.1 eV, and their lifetimes, which would smooth peaks and dips, are left out.", "A reflectance is a flat surface's at normal incidence, and the colour is that of its mirror reflection in daylight. They and ε are means over polarisations. The film is free-standing and has that mean ε, and the sunlight is AM1.5G. The sphere is far smaller than the wavelength, and a value for a range is a mean over photon energy. The dip is the lowest clear local minimum from 390 to 750 nm, and its place is only rough.", "The lowest plasmon is taken as the first energy at which ε₁ rises through zero with an ε₂ under 2, or under 5 if that zero is sharp. The strongest peak of energy loss can lie far higher. Over 8 eV ε₁ often grazes zero, so the plasmon can be many eV wide, and another zero could have counted. Its energy hasn't been tested against measurement."], "structure": {"cell": {"a": 3.901, "b": 5.837, "c": 8.974}, "sites": [["Ca", "4i", 0, 0, 0.2994], ["Rh", "4g", 0, 0.2583, 0], ["Al", "2b", 0, 0.5, 0.5]], "relaxed_in": "r²SCAN", "starting_structure": "a calculated one from the Alexandria database"}, "values": {"unscreened_plasma_energy_of_free_electrons_eV": 4.86, "least_unscreened_plasma_energy_over_polarisations_eV": 3.52, "polarisation_of_plasmon_and_onset": "along a", "lowest_plasmon_eV": 8.25, "interband_onset_eV": null, "reflectance_percent": {"450 nm": 44, "550 nm": 49, "633 nm": 48, "650 nm": 48}, "permittivity_at_633_nm": {"ε1": 1.1, "ε2": 12}, "dip_in_reflectance": {"wavelength_nm": 430, "reflectance_percent": 44}, "interband_ε2": {"0.5 eV": 21, "0.75 eV": 14, "1 eV": 13, "1.25 eV": 19, "1.5 eV": 11, "2 eV": 12, "3 eV": 11, "5 eV": 4.3}, "colour_CIELAB": {"L*": 75, "a*": -1, "b*": 4, "C*": 4}, "sunlight_absorbed_by_an_opaque_piece_percent": 46, "daylight_through_a_10_nm_film_percent": 35, "width_of_hyperbolic_range_eV": 0.31, "absorption_of_a_small_sphere_in_water_um2_per_um3": {"400 to 700 nm": 19, "700 to 1350 nm": 7.6}, "mean_interband_ε2_from_800_to_2500_nm": 15}, "ground_state": {"method": "r²SCAN", "program": "dft", "energy_above_hull_meV_per_atom": 5, "magnetic_order": "none"}, "notes_on_the_results": {"notes": ["The free electrons' plasma energy is 4.86 eV (6.0 along a, 4.8 along b and 3.5 along c). The plasmon is given for light polarised along a, where the crystal conducts best. That polarisation's ε₁ first rises through zero at 6.75 eV, but with an ε₂ of 2.4 that is too damped to count as a plasmon. With such a loss a zero counts only if its width is under a fifth of its energy, and this one's width is 3.44 eV. The lowest zero that is sharp, or has little loss, is the plasmon at 8.25 eV.", "Up to 8 eV, the mean ε₂ of the transitions between bands has a local peak of 19 at 1.2 eV. For light polarised along a, the ε₂ of the transitions between bands is already over 1 at 0.3 eV, the lowest energy that is looked at, so no onset is given. A clear window, in which it stays under 1 just above the plasmon, is looked for only where the plasmon lies under 5 eV.", "At 633 nm, by axis, ε is −9.0 + 11i along a, 4.2 + 9.8i along b and 8.0 + 14i along c. Depending on the polarisation, it reflects 65% along a, 36% along b and 43% along c, a contrast of 28 points by the unrounded values.", "The absorption of a small sphere of it in water has no strong, clear peak between 0.5 and 5 eV, but rises to 108 μm² per μm³ by 5 eV. The sphere's plasmon needs ε₁ near −3.5 and a small ε₂.", "From 1.36 eV to 1.67 eV the crystal is hyperbolic: ε₁ is negative for one polarisation and positive for another, and in both larger in size than ε₂. The loss matters least at 1.52 eV, where ε is −21 + 15i along a, −3.0 + 11i along b and 11 + 7.4i along c. Its lower end is set by the negative ε₁, and just beyond it ε is −28 + 28i along a. Its upper end is set by the positive ε₁, and just beyond it ε is 11 + 12i along c."]}, "run_times": {"this_property": ["r²SCAN single point with independent-particle optics (5 atoms, 576 k-points, 50 empty bands, k·p interpolation between the k-points): 6.3 min on 4 vCPUs (AMD EPYC)."]}}